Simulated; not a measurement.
{"formula": "InBrF", "space_group": "C2/m", "property": "refractive index and optical absorption", "method": {"name": "r²SCAN+rVV10 by independent particles, moved to HSE06's gap, without excitons, local fields, phonons or spin–orbit coupling", "program": "dft", "known_error": "In our tests on 54 crystals with direct gaps over 1.2 eV, it missed the refractive index measured below the gap by 3% on average, while Abbe numbers were about a quarter too high, and absorption near the edge was often only half the measured."}, "notes": ["Local fields would lower the index and the absorption most for light polarised perpendicular to its layers. In our tests on four layered semiconductors, that index less the one within the layers was 0.2 to 0.6 too high, so a large birefringence may be half the real one, and a small one many times too small or of the wrong sign.", "The onsets share the error of HSE06's gap. In our tests on 31 oxides and halides of Zn, Cd, Ga, In, Ge, Sn or Sb, HSE06's gap was nearly always narrower than the measured one, by 0.55 eV on average.", "Coordinates of k are in the reciprocal axes of the conventional cell.", "The remaining notes are on the crystal's structure and ground state.", "The gap of a halide in r²SCAN+rVV10 is typically 25 to 35% too narrow, by our tests."], "values": {"refractive_index_at_long_wavelengths": 1.94, "electronic_permittivity": 3.78, "refractive_index_at_589_nm": 2.03, "refractive_index_at_589_nm_by_polarisation": {"at 26° from c": 1.81, "along b": 2.03, "at 58° from a": 2.23}, "birefringence_at_long_wavelengths": 0.32, "birefringence_at_589_nm": 0.418, "abbe_number": 13, "onset_of_direct_absorption_at_1_per_μm_eV": 3.45, "onset_above_band_gap_eV": 0.2, "onset_of_direct_absorption_at_10_per_μm_eV": 3.74, "direct_absorption_at_589_nm_per_μm": 0, "efficiency_of_an_ideal_solar_cell_0.5_μm_thick_by_direct_absorption_percent": 1.4}, "structure": {"cell": {"a": 10.328, "b": 3.818, "c": 9.088, "beta": 121.88}, "sites": [["In", "4i", 0.156, 0, 0.0921], ["Br", "4i", 0.2173, 0, 0.6633], ["F", "4i", 0.3508, 0, 0.0715]], "relaxed_in": "r²SCAN+rVV10", "starting_structure": "a calculated one from the Alexandria database"}, "ground_state": {"method": "r²SCAN+rVV10", "program": "dft", "energy_above_hull_meV_per_atom": 9, "magnetic_order": "none"}, "notes_on_the_results": {"notes": ["Every transition is moved up by 0.56 eV, which makes the least direct gap 3.45 eV, as in HSE06. The band gap in HSE06 is 3.25 eV, and without phonons nothing is absorbed between the two.", "The transition across r²SCAN+rVV10's least direct gap, at the zone-boundary point k = (1, 0, −0.5), is allowed: its Kane energy 2|p|²/m is 2.15 eV, as a mean over polarisations.", "Some polarisation reaches 1 per μm at 3.45 eV, and at 4.16 eV all of them do, a spread of 0.71 eV. The first polarisation lies perpendicular to the bc plane and the last along b, 90° apart.", "Up to 10 eV, the mean ε₂, smoothed by 0.1 eV, has peaks of 6.0 at 4.6 eV, 5.0 at 6.1 eV, 4.1 at 7.6 eV and 3.0 at 9.1 eV."]}, "run_times": {"this_property": ["HSE06 single point with band energies (6 atoms, 81 k-points, bands at 4 k-points): 13 s on 16 vCPUs (AMD EPYC).", "r²SCAN+rVV10 single point with independent-particle optics (6 atoms, 120 k-points, 60-point k-mesh for the optics, 56 bands, k·p interpolation between the k-points): 26 s on 4 vCPUs (AMD EPYC).", "r²SCAN+rVV10 single point with independent-particle optics (6 atoms, 120 k-points, 1 k-point for the optics, 13 empty bands): 13 s on 4 vCPUs (AMD EPYC).", "Together these used 6.1 vCPU-minutes."]}}